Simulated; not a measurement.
{"formula": "ZrNb2Mo2", "space_group": "Cmcm", "property": "optical response and colour of a metal", "method": {"name": "r²SCAN", "program": "dft", "known_error": "In our tests on 21 metals, its reflectance near 633 nm missed the measured one by 4 percentage points in the median, but by 19 to 28 in copper, TiN and AuAl₂, and in an earlier test by 38 in VN."}, "notes": ["The spectrum is that of independent particles, without local fields or spin–orbit coupling. The free electrons' damping isn't calculated, but taken as 0.1 eV. The transitions between bands are smeared by 0.1 eV, and their lifetimes, which would smooth peaks and dips, are left out.", "A reflectance is a flat surface's at normal incidence, and the colour is that of its mirror reflection in daylight. They and ε are means over polarisations. The film is free-standing and has that mean ε, and the sunlight is AM1.5G. The sphere is far smaller than the wavelength, and a value for a range is a mean over photon energy. The dip is the lowest clear local minimum from 390 to 750 nm, and its place is only rough.", "The lowest plasmon is taken as the first energy at which ε₁ rises through zero with an ε₂ under 2, or under 5 if that zero is sharp. The strongest peak of energy loss can lie far higher. Over 8 eV ε₁ often grazes zero, so the plasmon can be many eV wide, and another zero could have counted. Its energy hasn't been tested against measurement."], "values": {"unscreened_plasma_energy_of_free_electrons_eV": 6.21, "least_unscreened_plasma_energy_over_polarisations_eV": 5.44, "polarisation_of_plasmon_and_onset": "along a", "lowest_plasmon_eV": 11.39, "interband_onset_eV": null, "reflectance_percent": {"450 nm": 55, "550 nm": 59, "633 nm": 62, "650 nm": 62}, "permittivity_at_633_nm": {"ε1": -4.6, "ε2": 27}, "dip_in_reflectance": {"wavelength_nm": 390, "reflectance_percent": 52}, "interband_ε2": {"0.5 eV": 103, "0.75 eV": 48, "1 eV": 36, "1.25 eV": 26, "1.5 eV": 24, "2 eV": 26, "3 eV": 18, "5 eV": 17}, "plasmonic_quality_−ε1/ε2_at_633_nm": 0.17, "colour_CIELAB": {"L*": 81, "a*": 1, "b*": 4, "C*": 4}, "sunlight_absorbed_by_an_opaque_piece_percent": 33, "daylight_through_a_10_nm_film_percent": 18, "width_of_hyperbolic_range_eV": 0.0, "absorption_of_a_small_sphere_in_water_um2_per_um3": {"400 to 700 nm": 12, "700 to 1350 nm": 4.2}, "mean_interband_ε2_from_800_to_2500_nm": 41}, "structure": {"cell": {"a": 3.281, "b": 22.806, "c": 4.745}, "sites": [["Zr", "4c", 0, 0.1465, 0.25], ["Nb", "4c", 0, 0.757, 0.25], ["Nb", "4c", 0, 0.9517, 0.25], ["Mo", "4c", 0, 0.3507, 0.25], ["Mo", "4c", 0, 0.5455, 0.25]], "relaxed_in": "r²SCAN", "starting_structure": "a calculated one from the Alexandria database"}, "ground_state": {"method": "r²SCAN", "program": "dft", "energy_above_hull_meV_per_atom": 86, "magnetic_order": "none"}, "notes_on_the_results": {"notes": ["The free electrons' plasma energy is 6.21 eV (6.9 along a, 5.4 along b and 6.2 along c). The plasmon is given for light polarised along a, where the crystal conducts best. That polarisation's ε₁ first rises through zero at 3.04 eV, but with an ε₂ of 18 that is too damped to count as a plasmon. The lowest zero that is sharp, or has little loss, is the plasmon at 11.39 eV.", "For light polarised along a, the ε₂ of the transitions between bands is already over 1 at 0.3 eV, the lowest energy that is looked at, so no onset is given. A clear window, in which it stays under 1 just above the plasmon, is looked for only where the plasmon lies under 5 eV.", "The absorption of a small sphere of it in water has no strong, clear peak between 0.5 and 5 eV, but rises to 30 μm² per μm³ by 5 eV. The sphere's plasmon needs ε₁ near −3.5 and a small ε₂.", "From 2.88 eV to 3.66 eV, ε₁ is negative for one polarisation and positive for another, and that is the widest of several such stretches. But to count as hyperbolic it has to be larger in size than ε₂ in both, and no such range is 0.05 eV wide. Within that stretch it comes nearest at 3.01 eV, where ε is −0.21 + 18i along a, −1.0 + 20i along b and 0.77 + 17i along c."]}, "run_times": {"this_property": ["r²SCAN single point with independent-particle optics (10 atoms, 405 k-points, 172 bands, k·p interpolation between the k-points): 3.2 min on 4 vCPUs (AMD EPYC)."]}}